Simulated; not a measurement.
{"film": "amorphous In–Zn oxide (In:Zn = 1:3)", "defect": "one H in an oxygen vacancy", "method": "Plane-wave PAW DFT in VASP 6.6.1, with the potentials In_d, Ga_d_GW, Zn, O and H, at 450 eV, in a periodic amorphous cell of about 72 metal atoms, made self-consistent at the one k-point (¼, ¼, ¼). Each run begins with a rough one in PBEsol, which in a charged cell gives a BRMIX warning, as it starts from neutral atoms. Every run is a single point at a structure that r²SCAN relaxed in our DFT code, in a cell that a learned potential had quenched. A defect's structure is a minimum from a search about one site. It needn't be the lowest there, nor its charge the stable one. The cell has one defect for about 100 O, and a uniform background cancels any charge. Its O are matched to the perfect film's by the least movement, which also names any vacant site, and a distance from the defect is from the nearest of that site and its H. r²SCAN and LAK are meta-GGAs, and HSE06 is a screened hybrid. A shift is a core electron's binding energy, as XPS sees it, less its element's mean in the perfect cell. An initial-state shift has no hole, and is that of the depth of r²SCAN's 1s level, for the metals too. A shift with the hole comes from the cost in total energy of taking an electron from one atom's O 1s, In 3d, Ga 2p or Zn 2p shell and out of the cell, while the valence electrons relax, without spin, and the atoms and the other core electrons are held. That cost less the 1s level's depth is set against its mean over eight O, or two atoms of that metal, drawn at random from the perfect cell, and the difference is added to the initial-state shift. A defect's cell is aligned with the perfect one on the levels of the half of the atoms that lie furthest from the defect. The atoms described are any hydroxyl's O, the nearest metal to any H on metal and, where electrons are trapped, the nearby metal or pair of metals whose spheres gain most s electrons in r²SCAN. Beside an H, those must also match the metals that hold the electrons in our DFT code. If that leaves no O or no metal, the most changed one is added, which is that within 4 Å whose 1s level the defect moves most, up or down. In, Ga and Zn count as bonded to O within 2.65, 2.35 and 2.5 Å, and to H within 2.45, 2.2 and 2.25, and H to O within 1.3.", "film's_making": "The film is modelled by 7 cubic, periodic and stoichiometric cells of 153 atoms, with no surface and no hydrogen of their own. A learned potential cooled each from a melt, at 30 K/ps from 1,900 to 700 K, at no pressure. Most compositions were cooled more slowly, but those like this one then tend to crystallise. 3 more of this film's cells were dropped for beginning to crystallise. r²SCAN relaxed the cells to zero pressure, though a cube keeps a shear stress of about 1 GPa, and aged them: it put a vacancy (neutral, and +2) or a proton at each O, or a hydride beside each metal atom, relaxed, undid that and relaxed again, and kept any form that was over 0.04 eV lower with no O–O or metal–metal bond. A wider search can still find lower ones. A sputtered or ALD film isn't made so, and its structure may differ.", "known_errors": "An initial-state shift can have the wrong sign beside a defect: in our first 450 or so defects, r²SCAN's hole added 0.4 to 1.0 eV at a hydroxyl, and took 0.3 to 1.0 eV from a metal with trapped electrons, 0.2 ± 0.1 from a hydride's metal and 0.1 ± 0.2 from an O beside a vacancy. Beside a charged defect that was alone, with no free carriers, the shifts would be roughly 0.2 eV higher for each positive charge and lower for each negative one, which can be 100% of them, and that isn't added. The few drawn atoms leave the zero of the shifts with a hole unsure by about 0.04 eV, or 8% of a shift of 0.5 eV. In five defects' cells, a cutoff of 600 eV or four k-points moved r²SCAN's shifts by at most 0.01 eV, or 2% of their mean size. Between gases, such shifts were within about 5% of those of PySCF with all electrons, though each metal had only two or three gases. No larger cell was tried, and no second code has repeated a film.", "lab_check": "Against hydroxyls' measured O 1s shifts in eight crystalline hydroxides and oxyhydroxides, r²SCAN's were 14% (0.16 eV) off on average, mostly too small, which passes our bar of 25%. LAK's and HSE06's were 12% off. In amorphous InGaZnO₄, ZnGa₂O₄ and ZnAl₂O₄, seven separations of O 1s from a metal's line, less the same in that metal's own oxide, were 92% (0.23 eV) off in r²SCAN, which misses that bar, though the sources themselves scatter by 0.1 to 0.3 eV. The shifts of metal–metal bonds in GaSe and InSe had the right sign and were 33% too small, but are too few for a test. No shift at a vacancy or a hydride was checked.", "series": "XPS shifts: single H atoms in oxygen vacancies in amorphous In–Zn oxide (In:Zn = 1:3)", "cell": {"name": "cell 2, site 141, from a later search", "atoms_with_no_defect": "In18 Zn54 O81", "side_Å": 12.27, "film's_density_g/cm³": 6.03}, "charge": "−1", "hydrogen_is": "H on metal", "metals_about_the_vacant_site_in_the_perfect_film": "InZn3", "atoms_within_4_Å_of_the_defect_or_described_below,_by_their_numbers_in_this_cell,_xyz_in_Å": "the vacant site: 0.69 1.19 -0.12; H 152: 0.00 0.00 0.00; Zn 18: 1.08 -0.44 1.14; Zn 32: -1.26 1.06 -0.11; Zn 56: 1.09 2.96 0.26; In 6: 2.13 1.46 -1.71; O 150: -2.41 -0.23 -1.12; O 143: -1.69 1.07 1.86; O 86: 1.96 -1.92 0.17; Zn 34: 1.24 -1.85 -1.62; O 121: -0.73 -2.35 -1.27; O 76: 0.02 -1.71 2.24; O 90: 0.94 -0.40 -2.82; Zn 61: 3.43 1.50 1.24; Zn 21: 0.01 -3.00 0.77; In 15: -1.23 -0.65 -2.80; O 91: -1.93 2.60 -1.10; O 142: 2.43 0.24 2.37; Zn 33: -2.46 -2.02 -0.09; O 133: 0.10 3.81 1.75; O 128: 2.88 3.39 1.25; Zn 67: -1.71 -0.82 2.81; O 136: 4.09 1.15 -0.56; O 120: 0.94 2.72 -3.20; O 137: 0.63 4.64 -0.72; Zn 30: -0.89 2.49 2.85; O 145: -3.32 -1.02 1.53; O 77: 3.28 3.44 -1.79; Zn 57: -1.01 2.80 -3.14; Zn 31: -1.32 4.42 -0.75", "about_this_form": ["In r²SCAN this form's highest filled level lies over the conduction edge or within 0.3 eV of it, so in a larger cell the band may take its electrons.", "Its H is bonded as at charge +1, and metals nearby trap the two further electrons. Except in Ga-rich films with no In, such forms nearly always lie over their site's form at +1 in HSE06, even with the Fermi level at the conduction edge."], "atoms": [{"line": "O 1s of atom 120", "is": "the most changed O within 4 Å", "neighbours_(and_how_many_O_each_metal_has)": "Zn at 1.95 Å (5 O), Zn at 2.00 Å (4 O), In at 2.11 Å (5 O), In at 2.28 Å (5 O)", "from_the_defect_Å": 3.44, "in_the_perfect_film": "Zn at 1.98 Å (5 O), Zn at 2.07 Å (4 O), In at 2.12 Å (5 O), In at 2.20 Å (6 O)", "moved_from_there_Å": 0.14, "initial-state_shift_in_r²SCAN_eV": -0.34, "of_which_the_change_from_the_perfect_film_eV": -0.27, "shift_with_the_hole_eV": {"r²SCAN": -0.4, "LAK": -0.42, "HSE06": -0.47}}, {"line": "Zn 2p of atom 18", "is": "the nearest metal to an H on metal", "neighbours": "O at 1.94, 1.98 and 1.99 Å; H at 1.64 Å; nearest metal Zn at 2.80 Å", "from_the_defect_Å": 1.64, "in_the_perfect_film": "O at 1.97, 1.98, 2.00 and 2.01 Å; nearest metal Zn at 2.87 Å", "moved_from_there_Å": 0.17, "initial-state_shift_in_r²SCAN_eV": 0.34, "of_which_the_change_from_the_perfect_film_eV": 0.48, "shift_with_the_hole_eV": {"r²SCAN": 0.05, "LAK": 0.0, "HSE06": -0.01}}, {"line": "In 3d of atom 6", "is": "a metal with a share of the trapped electrons", "neighbours": "O at 2.20, 2.28, 2.29, 2.30 and 2.47 Å; nearest metal Zn at 2.68 Å", "from_the_defect_Å": 2.16, "in_the_perfect_film": "O at 2.10, 2.19, 2.20, 2.22, 2.23 and 2.31 Å; nearest metal Zn at 3.00 Å", "moved_from_there_Å": 0.28, "s_electrons_gained_in_r²SCAN": 0.15, "initial-state_shift_in_r²SCAN_eV": 0.01, "of_which_the_change_from_the_perfect_film_eV": 0.12, "shift_with_the_hole_eV": {"r²SCAN": -0.65, "LAK": -0.66, "HSE06": -0.74}}, {"line": "Zn 2p of atom 56", "is": "a metal with a share of the trapped electrons", "neighbours": "O at 1.98, 2.01 and 2.08 Å; nearest metal In at 2.68 Å", "from_the_defect_Å": 1.86, "in_the_perfect_film": "O at 1.95, 1.95, 2.00 and 2.02 Å; nearest metal Zn at 2.90 Å", "moved_from_there_Å": 0.36, "s_electrons_gained_in_r²SCAN": 0.08, "initial-state_shift_in_r²SCAN_eV": 0.58, "of_which_the_change_from_the_perfect_film_eV": 0.42, "shift_with_the_hole_eV": {"r²SCAN": -0.2, "LAK": -0.27, "HSE06": -0.3}}], "other_atoms_within_4_Å": {"columns": "the atom (and its neighbours), its distance from the defect in Å, its initial-state shift in r²SCAN, and the change in that from the perfect film, in eV", "rows": ["Zn 32 (3 O and 1 H, was 4 O) 1.65 0.64 0.55", "O 150 (InZn3) 2.67 -0.14 -0.15", "O 143 (InZn3) 2.73 0.15 -0.08", "O 86 (Zn4) 2.75 -0.37 0.00", "Zn 34 (4 O) 2.76 -0.26 -0.04", "O 121 (InZn4) 2.77 -0.19 -0.05", "O 76 (Zn4) 2.82 0.06 -0.05", "O 90 (In3Zn) 3.00 -0.12 -0.17", "Zn 61 (4 O) 3.07 -0.18 0.17", "Zn 21 (5 O) 3.10 0.35 0.07", "In 15 (5 O) 3.13 0.20 -0.03", "O 91 (Zn4) 3.14 0.11 0.17", "O 142 (InZn3) 3.18 0.34 0.26", "Zn 33 (5 O) 3.18 -0.14 -0.01", "O 133 (InZn3, was InZn4) 3.28 -0.62 -0.14", "O 128 (InZn3) 3.39 -0.06 -0.21", "Zn 67 (5 O) 3.39 -0.26 0.04", "O 136 (InZn3, was InZn2) 3.43 -0.43 0.10", "O 137 (InZn3) 3.51 -0.32 -0.15", "Zn 30 (4 O) 3.61 -0.38 -0.13", "O 145 (In2Zn2) 3.80 -0.42 -0.08", "O 77 (In3Zn) 3.82 -0.56 -0.19", "Zn 57 (5 O) 3.82 -0.17 0.05", "Zn 31 (4 O) 3.86 -0.01 0.10"]}, "initial-state_shifts_in_r²SCAN_of_the_cell's_80_O": {"mean_change_from_the_perfect_film_of_the_15_within_4_Å_eV": -0.07, "greatest_eV": {"here": 0.57, "at_the_same_sites_in_the_perfect_film": 0.58}, "number_over_+0.8_eV": {"here": 0, "at_the_same_sites_in_the_perfect_film": 0}}, "rough_addition_to_the_shifts_beside_the_defect_if_it_were_alone,_with_no_background_or_free_carriers,_as_a_point_charge_in_the_film's_calculated_static_permittivity_eV": -0.21, "mean_seconds_for_one_hole_on_16_vCPUs,_with_the_last_two_starting_from_r²SCAN's_orbitals": {"the start in PBEsol": 167, "r²SCAN": 292, "LAK": 396, "HSE06": 1906}, "run_times": ["r²SCAN ground state, with core levels and field gradients, in VASP, 2 runs (153 atoms): 330 to 584 s each on 16 vCPUs (AMD EPYC, Intel Xeon).", "single points with a core hole in r²SCAN, then LAK, then HSE06, in VASP, 4 runs (153 atoms): 2,630 to 2,994 s each on 16 vCPUs (AMD EPYC).", "LAK ground state, with core levels and field gradients, in VASP (153 atoms): 413 s on 16 vCPUs (Intel Xeon).", "HSE06 ground state, with core levels and field gradients, in VASP (153 atoms): 2,707 s on 16 vCPUs (AMD EPYC)."]}